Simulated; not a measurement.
{"formula": "U2PtC2", "space_group": "I4/mmm", "property": "Bader charges", "method": {"name": "r²SCAN, with Bader's analysis of the density", "program": "our DFT code", "known_error": "In our tests on over 100 crystals, our DFT code's and VASP's mean charges of an element differed by 0.01 e in the median, and by about 0.3 e at most, in perchlorates, where our DFT code's match a calculation with all the electrons."}, "notes": ["A Bader charge is not an oxidation state: in a salt it's usually smaller, and in an alloy it also counts how the atoms share the space.", "Our own script averages the atoms' charges, and gives any maximum of the density on a bond between two like atoms of a non-metal or metalloid to those atoms.", "Electrons between the atoms, as in an electride, count as an atom's unless the density has a maximum there.", "The values leave out spin–orbit coupling.", "The remaining notes are on the crystal's structure and ground state.", "A partly filled 5f shell has several states in r²SCAN, and a calculation can end in one that is up to 0.1 eV per atom above the lowest, with another gap and another ranking of the magnetic orders. In our tests, r²SCAN's volumes for metals with moments on uranium ran from 4% too small to 7% too large. In our tests against measurement, r²SCAN bound uranium's carbides too weakly, by 0.05 to 0.3 eV per atom, and most where they have least carbon.", "DFT can miss strong correlation in the 5f bands of uranium, so the real states at the Fermi level may be quite different.", "r²SCAN can give a metal moments that are too large, or that the real one lacks, and can choose the wrong order."], "caution": "The crystal's structure or ground state is in some doubt; see the notes after the results.", "structure": {"cell": {"a": 3.55, "c": 12.592}, "sites": [["U", "4e", 0, 0, 0.3508], ["Pt", "2a", 0, 0, 0], ["C", "4e", 0, 0, 0.1674]], "relaxed_in": "r²SCAN", "starting_structure": "a calculated one from the Materials Project"}, "values": {"mean_charges_e": {"U": 1.89, "Pt": -0.7, "C": -1.54}, "mean_basin_volumes_Å3": {"U": 17.6, "Pt": 21.0, "C": 11.6}}, "ground_state": {"method": "r²SCAN", "program": "our DFT code", "energy_above_hull_meV_per_atom": 0, "magnetic_order": "ferromagnetic"}, "notes_on_the_results": {"notes": ["The remaining notes are on the crystal's structure and ground state.", "The ground state's moments on uranium are the spins alone, without the orbital moments that spin–orbit coupling brings. The real moments on uranium, and their order, may be quite different, and in many such metals they vanish.", "Spin–orbit coupling takes the ground state's density of states at the Fermi level from 0.63 to 0.87 per eV per atom. So large a change may come from a sharp peak, and is then unreliable."]}, "run_times": {"this_property": ["Our DFT code, r²SCAN single point with Bader charges (5 atoms, 1,152 k-points, spin-polarised): 46 s on 4 vCPUs (AMD EPYC)."]}}